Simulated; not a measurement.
{"material": "amorphous Tb₀.₆In₀.₄O₁.₅ on monolayer WSe₂", "family": "amorphous insulators on monolayer channels", "design": {"channel": "WSe2", "host": "Tb", "guest": "In", "share": 0.4, "nitrogen": 0}, "what": "one periodic stack of amorphous Tb₀.₆In₀.₄O₁.₅ and monolayer WSe₂, with two interfaces", "formula": "In20Tb30W12H8O79Se24", "method": "A stack is periodic, with one perfect trigonal prismatic sheet of 12 formula units between the two faces of a film of the insulator. The film was melted and quenched alone by the learned potential PET-MAD, with every mass set to 25 u, and four hydrogens on each face, which extra anions balance (two H₂O in an oxide). Restraints kept it within 21 Å, the anions apart, and each hydrogen on an anion near its face. That potential, with D3's dispersion, laid the sheet on the film and set the stack's height. Then r²SCAN+rVV10 relaxed its atoms for up to about eight steps at Γ, and r²SCAN at one other k-point lined up the sheet and the film's middle by the potentials at their atoms. The insulator's edges are medians over 6 cells of the glass alone, which PET-MAD quenched and r²SCAN relaxed. They are from PBE0 with 1/ε∞ of exact exchange, in one snapshot of PET-MAD's zero-point and 300 K vibrations. The sheet is cut from the 2H crystal, as r²SCAN+rVV10 relaxes that. Its edges are the free sheet's in HSE06, each moved as spin–orbit coupling moves r²SCAN's. The code is our DFT code, but for the crystal, the spin–orbit shifts and the glass's ε∞, which are VASP's.", "check_against_measurements": {"summary": "This method failed its check, against 20 barriers for holes by photoemission on MoS₂ and WS₂ of one or more layers. A change of insulator was 1.31 eV off (root mean square), where 0.5 was allowed and predicting no change gives 1.28. The values were 1.0 eV off, and the worst, one each of TiO₂ and ZnO, 2.5 eV. Three changes of channel on silica were 0.95 eV off, against 0.57. Six conduction edges by internal photoemission were from 0.4 eV too low to 1.4 eV too high. These figures are from before hydrogen was tethered to the anions in the melt. The channel's gap, which the barrier for electrons subtracts, is unchecked, as are the density, the permittivity and the bonds.", "properties": {}}, "known_limit": "Where our DFT code holds a lanthanide's 4f shell in the core, it uses pslibrary's PAW files with an added f projector. That projector was set by agreement with VASP, so a repeat in VASP isn't wholly independent.", "caveats": ["The barriers rest on the dipoles of the film's faces, which the potential and the assumed amount of hydrogen set, and the standard errors leave that out. The potential feels no long-range field, and nothing keeps a film unpolarised. So a stack's barriers are for the film's middle, between faces whose own can differ by 2 eV. An insulator that is grown on a sheet may meet it quite differently, and its screening of the sheet's gap isn't included.", "A stack has a gap if r²SCAN gives it over 0.3 eV at its one k-point. The others are averaged in, and the mean is unsound if they are the majority.", "The learned potential treated Tb as Y. DFT has Tb with its 4f shell in the core, so the edges leave out any 4f levels.", "By our own rule, a cell is partly crystallised if its cations' strongest Bragg peak is over half a perfect crystal's. Glassy ones have 0.15 to 0.4 of it, and some lie between.", "The hybrid's gaps of these glasses can miss those of real films by about 2 eV either way. Silica's is 9.9 eV against a measured 8.9 (Afanas'ev and Stesmans, 2000).", "The quick quench leaves defects in some films, such as molecules of water, or silicon with under four anions."], "this_stack": {"electron_barrier_ev": 0.575, "hole_barrier_ev": 1.917, "r2scan_gap_at_one_k_point_ev": 2.163}, "mean_of_all_stacks": {"electron_barrier_ev": 1.053, "hole_barrier_ev": 1.439, "percent_with_a_gap": 93.75}, "partly_crystallised": false, "strongest_bragg_peak_of_the_cations": 0.368, "closest_pair_across_without_hydrogen": {"atoms": "Se–O", "angstrom": 2.76}, "hydrogens_on_no_anion": 0, "oxygens_with_two_or_more_hydrogens": 0, "quench_ps": 15.0, "structure_from_learned_potential": {"lattice_angstrom": [[11.424, 0.0, 0.0], [-5.712, 9.894, 0.0], [0.0, 0.0, 24.489]], "sites_fractional": [["W", 0.1814, 0.6442, 0.0604], ["Se", 0.8467, 0.3102, 0.9934], ["Se", 0.8469, 0.3134, 0.1296], ["W", 0.3477, 0.9792, 0.0618], ["Se", 0.0146, 0.6449, 0.993], ["Se", 0.0151, 0.6433, 0.1274], ["W", 0.1821, 0.1456, 0.0622], ["Se", 0.8482, 0.8138, 0.9931], ["Se", 0.8459, 0.8097, 0.1292], ["W", 0.3456, 0.4773, 0.0597], ["Se", 0.0144, 0.1464, 0.9962], ["Se", 0.0151, 0.1461, 0.1299], ["W", 0.5131, 0.8104, 0.061], ["Se", 0.1783, 0.477, 0.9922], ["Se", 0.1822, 0.4798, 0.1291], ["W", 0.5142, 0.3126, 0.061], ["Se", 0.1807, 0.9786, 0.9937], ["Se", 0.1799, 0.9772, 0.1297], ["W", 0.68, 0.6452, 0.0599], ["Se", 0.3463, 0.3103, 0.9929], ["Se", 0.3485, 0.3138, 0.1291], ["W", 0.8472, 0.9781, 0.0625], ["Se", 0.5127, 0.6451, 0.9919], ["Se", 0.5119, 0.6414, 0.1268], ["W", 0.6805, 0.1457, 0.0622], ["Se", 0.348, 0.8137, 0.993], ["Se", 0.3468, 0.8107, 0.1288], ["W", 0.8471, 0.4779, 0.0605], ["Se", 0.5144, 0.1448, 0.9936], ["Se", 0.5138, 0.1467, 0.1299], ["W", 0.0138, 0.8112, 0.0611], ["Se", 0.6809, 0.4786, 0.9922], ["Se", 0.6814, 0.4805, 0.1283], ["W", 0.0137, 0.3133, 0.0621], ["Se", 0.6821, 0.9795, 0.9951], ["Se", 0.6789, 0.9767, 0.1297], ["O", 0.553, 0.5763, 0.7013], ["O", 0.0431, 0.1801, 0.3579], ["O", 0.9346, 0.8155, 0.5653], ["O", 0.8774, 0.1357, 0.4632], ["O", 0.3901, 0.621, 0.6059], ["O", 0.0596, 0.4448, 0.7289], ["O", 0.7217, 0.5108, 0.5514], ["In", 0.2565, 0.1208, 0.305], ["In", 0.023, 0.6093, 0.7029], ["O", 0.3743, 0.1584, 0.4665], ["Tb", 0.3874, 0.5219, 0.4952], ["In", 0.1917, 0.2389, 0.5696], ["O", 0.2881, 0.4536, 0.4076], ["O", 0.1249, 0.8194, 0.4909], ["Tb", 0.9511, 0.6344, 0.5431], ["O", 0.9218, 0.7421, 0.6938], ["Tb", 0.7247, 0.9262, 0.262], ["In", 0.611, 0.0457, 0.7182], ["O", 0.664, 0.304, 0.454], ["Tb", 0.5272, 0.8105, 0.5636], ["In", 0.1734, 0.5456, 0.6098], ["O", 0.9721, 0.7231, 0.8785], ["O", 0.7028, 0.5334, 0.3718], ["Tb", 0.0659, 0.7839, 0.4024], ["O", 0.4104, 0.9405, 0.8392], ["O", 0.2612, 0.6704, 0.8668], ["Tb", 0.4538, 0.1335, 0.8075], ["O", 0.373, 0.2748, 0.3619], ["Tb", 0.812, 0.0202, 0.8134], ["O", 0.1391, 0.3541, 0.6219], ["O", 0.0996, 0.4404, 0.2851], ["O", 0.961, 0.4449, 0.8428], ["Tb", 0.3572, 0.2056, 0.6823], ["Tb", 0.5844, 0.564, 0.6064], ["O", 0.8977, 0.9898, 0.6957], ["O", 0.6245, 0.8788, 0.7567], ["Tb", 0.4989, 0.8262, 0.3978], ["O", 0.5413, 0.9714, 0.2667], ["O", 0.4053, 0.3957, 0.564], ["O", 0.897, 0.8409, 0.4407], ["Tb", 0.5258, 0.3107, 0.525], ["Tb", 0.5064, 0.1767, 0.3968], ["O", 0.9801, 0.5435, 0.6208], ["O", 0.8508, 0.1509, 0.2559], ["O", 0.1762, 0.9647, 0.682], ["Tb", 0.3323, 0.9192, 0.6434], ["O", 0.9826, 0.3933, 0.4114], ["O", 0.9018, 0.6013, 0.4562], ["Tb", 0.7069, 0.2251, 0.2652], ["In", 0.8022, 0.715, 0.8552], ["O", 0.7901, 0.1734, 0.6702], ["In", 0.8255, 0.4454, 0.3979], ["O", 0.679, 0.1634, 0.7898], ["O", 0.4434, 0.0757, 0.7126], ["Tb", 0.7491, 0.7689, 0.7241], ["O", 0.3988, 0.6628, 0.334], ["In", 0.7794, 0.0025, 0.6306], ["O", 0.8925, 0.8788, 0.7945], ["O", 0.6051, 0.6764, 0.5295], ["O", 0.9789, 0.0638, 0.8729], ["Tb", 0.186, 0.8087, 0.8552], ["O", 0.8236, 0.819, 0.296], ["O", 0.521, 0.9095, 0.6517], ["O", 0.7237, 0.9874, 0.549], ["O", 0.734, 0.2505, 0.3521], ["O", 0.9579, 0.7094, 0.2333], ["O", 0.2634, 0.3801, 0.8381], ["O", 0.8609, 0.3208, 0.5446], ["O", 0.5577, 0.5192, 0.2758], ["O", 0.7096, 0.5897, 0.7856], ["O", 0.9887, 0.0813, 0.5972], ["O", 0.2194, 0.7307, 0.2515], ["In", 0.0019, 0.9187, 0.6377], ["O", 0.3492, 0.8874, 0.5563], ["Tb", 0.9061, 0.9708, 0.5128], ["O", 0.2444, 0.7401, 0.404], ["O", 0.9772, 0.6075, 0.3423], ["O", 0.6626, 0.9719, 0.8772], ["O", 0.1802, 0.9873, 0.3668], ["Tb", 0.4465, 0.7005, 0.693], ["Tb", 0.761, 0.3378, 0.6185], ["O", 0.5764, 0.3671, 0.6456], ["Tb", 0.4768, 0.7883, 0.841], ["O", 0.9708, 0.2139, 0.7839], ["O", 0.5635, 0.7438, 0.2314], ["Tb", 0.176, 0.5018, 0.8114], ["In", 0.8011, 0.8553, 0.3752], ["Tb", 0.2095, 0.2212, 0.4243], ["O", 0.1893, 0.2104, 0.7237], ["In", 0.3926, 0.7334, 0.2554], ["In", 0.0577, 0.2442, 0.2746], ["Tb", 0.1811, 0.5402, 0.3654], ["O", 0.4808, 0.305, 0.8635], ["O", 0.1766, 0.1747, 0.2442], ["In", 0.0257, 0.5715, 0.2594], ["O", 0.1084, 0.727, 0.7737], ["In", 0.8665, 0.3319, 0.773], ["O", 0.6115, 0.711, 0.4073], ["Tb", 0.4784, 0.488, 0.8121], ["O", 0.2397, 0.7055, 0.6693], ["O", 0.2901, 0.1199, 0.5943], ["O", 0.4653, 0.3139, 0.7593], ["Tb", 0.1507, 0.1777, 0.8131], ["Tb", 0.6898, 0.1414, 0.5015], ["In", 0.2623, 0.7515, 0.4896], ["Tb", 0.028, 0.235, 0.6922], ["O", 0.5374, 0.0195, 0.4323], ["In", 0.0129, 0.359, 0.4932], ["In", 0.2512, 0.0094, 0.5214], ["In", 0.6483, 0.4519, 0.7223], ["In", 0.8633, 0.1775, 0.3812], ["O", 0.8126, 0.4366, 0.2523], ["In", 0.0667, 0.8825, 0.7558], ["O", 0.6072, 0.6869, 0.8596], ["O", 0.1213, 0.0868, 0.4994], ["Tb", 0.778, 0.6013, 0.2881], ["O", 0.1298, 0.5664, 0.5264], ["O", 0.3852, 0.6202, 0.7776], ["O", 0.6658, 0.7875, 0.6394], ["O", 0.4323, 0.7367, 0.4815], ["O", 0.8152, 0.4296, 0.7129], ["Tb", 0.4824, 0.5054, 0.3636], ["Tb", 0.7101, 0.6179, 0.4648], ["O", 0.1795, 0.338, 0.4993], ["O", 0.505, 0.4474, 0.4559], ["O", 0.5936, 0.1862, 0.5677], ["O", 0.2165, 0.0207, 0.8116], ["O", 0.717, 0.9724, 0.3535], ["O", 0.4811, 0.1805, 0.2869], ["H", 0.5442, 0.5833, 0.2534], ["H", 0.4958, 0.2712, 0.2813], ["H", 0.0278, 0.8018, 0.2374], ["H", 0.4706, 0.9941, 0.2642], ["H", 0.6322, 0.0366, 0.88], ["H", 0.9806, 0.1064, 0.9071], ["H", 0.4772, 0.303, 0.9028], ["H", 0.9409, 0.5146, 0.8541]]}, "structure_after_r2scan": {"lattice_angstrom": [[11.424, 0.0, 0.0], [-5.712, 9.894, 0.0], [0.0, 0.0, 24.489]], "sites_fractional": [["W", 0.2557, 0.6589, 0.0593], ["Se", 0.922, 0.3239, 0.9918], ["Se", 0.9234, 0.3286, 0.1286], ["W", 0.4221, 0.9924, 0.0604], ["Se", 0.0895, 0.6603, 0.9909], ["Se", 0.0886, 0.6581, 0.1269], ["W", 0.2564, 0.1591, 0.0615], ["Se", 0.9238, 0.8303, 0.9913], ["Se", 0.9217, 0.8265, 0.1275], ["W", 0.4228, 0.4934, 0.0603], ["Se", 0.092, 0.1615, 0.9935], ["Se", 0.0897, 0.1614, 0.1289], ["W", 0.5893, 0.8245, 0.06], ["Se", 0.2559, 0.4927, 0.9913], ["Se", 0.2572, 0.4946, 0.1289], ["W", 0.5908, 0.3275, 0.0605], ["Se", 0.2563, 0.9933, 0.9918], ["Se", 0.2549, 0.9912, 0.1291], ["W", 0.7571, 0.6599, 0.0583], ["Se", 0.4223, 0.3258, 0.9937], ["Se", 0.4236, 0.3272, 0.1292], ["W", 0.9235, 0.9944, 0.0608], ["Se", 0.5883, 0.6587, 0.9909], ["Se", 0.592, 0.6582, 0.1271], ["W", 0.7564, 0.159, 0.0613], ["Se", 0.423, 0.8261, 0.9916], ["Se", 0.422, 0.8249, 0.1275], ["W", 0.9217, 0.4928, 0.0588], ["Se", 0.5903, 0.1595, 0.9928], ["Se", 0.5893, 0.1601, 0.1292], ["W", 0.0886, 0.8262, 0.0598], ["Se", 0.7551, 0.4919, 0.9902], ["Se", 0.7574, 0.4958, 0.1274], ["W", 0.0902, 0.328, 0.0606], ["Se", 0.7572, 0.9931, 0.993], ["Se", 0.7543, 0.9896, 0.1291], ["O", 0.5313, 0.5743, 0.7046], ["O", 0.0226, 0.1747, 0.3578], ["O", 0.9179, 0.81, 0.5658], ["O", 0.8591, 0.1308, 0.4639], ["O", 0.3726, 0.6193, 0.6068], ["O", 0.0422, 0.4458, 0.7291], ["O", 0.7013, 0.508, 0.5512], ["In", 0.2388, 0.1133, 0.3062], ["In", 0.0069, 0.6108, 0.7033], ["O", 0.3554, 0.1541, 0.4677], ["Tb", 0.3661, 0.5177, 0.495], ["In", 0.1704, 0.2328, 0.5698], ["O", 0.2655, 0.4466, 0.4077], ["O", 0.1037, 0.812, 0.49], ["Tb", 0.9317, 0.6271, 0.5427], ["O", 0.9029, 0.7427, 0.6952], ["Tb", 0.704, 0.9132, 0.2618], ["In", 0.5925, 0.0466, 0.7186], ["O", 0.6455, 0.303, 0.4561], ["Tb", 0.5056, 0.8094, 0.5627], ["In", 0.156, 0.5433, 0.6105], ["O", 0.9487, 0.7135, 0.8818], ["O", 0.6787, 0.52, 0.371], ["Tb", 0.0448, 0.7777, 0.401], ["O", 0.3907, 0.9417, 0.8417], ["O", 0.2411, 0.6694, 0.8685], ["Tb", 0.4365, 0.1348, 0.8081], ["O", 0.3538, 0.27, 0.3618], ["Tb", 0.7876, 0.0223, 0.8173], ["O", 0.1216, 0.3511, 0.6228], ["O", 0.08, 0.4294, 0.2831], ["O", 0.9385, 0.4488, 0.8433], ["Tb", 0.3377, 0.2067, 0.6826], ["Tb", 0.565, 0.5639, 0.6071], ["O", 0.8781, 0.9889, 0.697], ["O", 0.6028, 0.8792, 0.7577], ["Tb", 0.4799, 0.8233, 0.3958], ["O", 0.5175, 0.9564, 0.2722], ["O", 0.3834, 0.3933, 0.5658], ["O", 0.877, 0.8316, 0.4407], ["Tb", 0.5022, 0.3029, 0.5292], ["Tb", 0.4893, 0.179, 0.3979], ["O", 0.9633, 0.5407, 0.6214], ["O", 0.8284, 0.1389, 0.2549], ["O", 0.1586, 0.9683, 0.6816], ["Tb", 0.3159, 0.924, 0.6414], ["O", 0.964, 0.3876, 0.4107], ["O", 0.8831, 0.5935, 0.4554], ["Tb", 0.6826, 0.2103, 0.2663], ["In", 0.7857, 0.7135, 0.8545], ["O", 0.7717, 0.1727, 0.6706], ["In", 0.8068, 0.4386, 0.3974], ["O", 0.6622, 0.1615, 0.7905], ["O", 0.4253, 0.0775, 0.7131], ["Tb", 0.7299, 0.7709, 0.7274], ["O", 0.3812, 0.6522, 0.3331], ["In", 0.7594, 1.0, 0.6316], ["O", 0.8794, 0.8861, 0.7977], ["O", 0.5874, 0.676, 0.5295], ["O", 0.9535, 0.072, 0.8784], ["Tb", 0.1648, 0.8069, 0.857], ["O", 0.8025, 0.8051, 0.2959], ["O", 0.5036, 0.9112, 0.6517], ["O", 0.7063, 0.9852, 0.5499], ["O", 0.7138, 0.2427, 0.3534], ["O", 0.937, 0.6893, 0.2275], ["O", 0.2447, 0.3807, 0.8393], ["O", 0.8434, 0.3247, 0.5433], ["O", 0.5364, 0.5104, 0.2739], ["O", 0.6974, 0.5899, 0.7854], ["O", 0.9695, 0.0766, 0.5979], ["O", 0.1983, 0.7187, 0.2558], ["In", 0.9799, 0.9138, 0.6384], ["O", 0.3311, 0.8835, 0.5544], ["Tb", 0.8828, 0.9616, 0.5128], ["O", 0.2243, 0.7348, 0.4022], ["O", 0.9535, 0.5983, 0.3405], ["O", 0.6384, 0.9741, 0.8821], ["O", 0.1573, 0.9882, 0.3709], ["Tb", 0.4276, 0.7026, 0.6937], ["Tb", 0.7449, 0.3351, 0.6198], ["O", 0.5601, 0.3677, 0.6445], ["Tb", 0.4556, 0.7876, 0.8426], ["O", 0.9512, 0.2156, 0.7861], ["O", 0.5405, 0.7347, 0.2269], ["Tb", 0.1547, 0.4996, 0.8128], ["In", 0.7807, 0.8455, 0.3751], ["Tb", 0.1874, 0.2136, 0.4237], ["O", 0.17, 0.2088, 0.727], ["In", 0.372, 0.7223, 0.2549], ["In", 0.0344, 0.232, 0.2741], ["Tb", 0.1612, 0.5338, 0.3634], ["O", 0.4598, 0.3083, 0.8613], ["O", 0.1552, 0.1631, 0.2455], ["In", 0.0035, 0.5568, 0.2584], ["O", 0.0904, 0.7302, 0.7742], ["In", 0.848, 0.3335, 0.7739], ["O", 0.5914, 0.7045, 0.4075], ["Tb", 0.4585, 0.49, 0.8087], ["O", 0.2214, 0.7092, 0.6683], ["O", 0.2793, 0.1191, 0.5927], ["O", 0.4502, 0.3156, 0.7575], ["Tb", 0.1281, 0.1753, 0.8172], ["Tb", 0.6716, 0.1395, 0.5014], ["In", 0.2429, 0.7464, 0.4878], ["Tb", 0.0089, 0.2331, 0.6939], ["O", 0.5188, 0.0171, 0.4323], ["In", 0.9955, 0.3563, 0.4926], ["In", 0.2287, 0.0022, 0.5202], ["In", 0.6331, 0.4535, 0.7216], ["In", 0.8439, 0.1704, 0.3818], ["O", 0.7904, 0.4209, 0.2515], ["In", 0.0513, 0.8874, 0.756], ["O", 0.5939, 0.6935, 0.8553], ["O", 0.0997, 0.0801, 0.5005], ["Tb", 0.757, 0.5882, 0.2866], ["O", 0.1157, 0.5624, 0.5265], ["O", 0.3623, 0.62, 0.7778], ["O", 0.6464, 0.7855, 0.6414], ["O", 0.4145, 0.7343, 0.4798], ["O", 0.7982, 0.4292, 0.7129], ["Tb", 0.4619, 0.5007, 0.3625], ["Tb", 0.6882, 0.6069, 0.4654], ["O", 0.1588, 0.3309, 0.4996], ["O", 0.4815, 0.4388, 0.4566], ["O", 0.5754, 0.1784, 0.5702], ["O", 0.199, 0.0221, 0.8128], ["O", 0.7001, 0.9657, 0.3537], ["O", 0.4568, 0.1679, 0.2865], ["H", 0.5224, 0.5718, 0.2502], ["H", 0.4733, 0.2586, 0.2783], ["H", 0.0097, 0.7813, 0.2308], ["H", 0.4461, 0.9773, 0.2665], ["H", 0.5988, 0.0313, 0.8854], ["H", 0.9534, 0.1246, 0.9092], ["H", 0.4498, 0.3063, 0.9004], ["H", 0.9187, 0.5189, 0.8548]]}, "definitions": "The barrier for holes is the channel's valence edge less the insulator's, and that for electrons is the insulator's conduction edge less the channel's. By our own rule, the glass's valence edge passes over one filled level for every 20 anions, which in oxides usually puts it 0.2 to 0.7 eV under the highest, and with nitrogen can put it further. Its conduction edge passes over up to as many empty levels that are spread over fewer than ten atoms.", "run_times": ["r²SCAN and HSE06 on the channel in our DFT code, 2 runs (3 to 12 atoms): 24 to 45 s each on 16 vCPUs (AMD EPYC, Intel Xeon).", "melt, quench and vibrations of the glass with PET-MAD, 6 runs (100 atoms): 1,605 to 2,419 s each on 4 vCPUs (AMD EPYC).", "r²SCAN relaxation of the glass in our DFT code, 6 runs (100 atoms): 94 to 527 s each on 16 vCPUs (AMD EPYC).", "levels of the glass in our DFT code, once with HSE06 and twice with dielectric-dependent PBE0, 6 runs (100 atoms): 306 to 399 s each on 16 vCPUs (AMD EPYC, Intel Xeon).", "melt and quench of the film with PET-MAD, 16 runs (137 atoms): 2,059 to 2,475 s each on 4 vCPUs (AMD EPYC).", "relaxation of the sheet on the film with PET-MAD and D3, 16 runs (173 atoms): 570 to 3,611 s each on 4 vCPUs (AMD EPYC).", "r²SCAN+rVV10 relaxation of the stack in our DFT code, 16 runs (173 atoms): 100 to 329 s each on 16 vCPUs (AMD EPYC, Intel Xeon)."]}